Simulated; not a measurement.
{"formula": "La2Ni4SnSb3", "space_group": "P-4m2", "property": "orbital make-up of the electronic states", "method": {"name": "r²SCAN, with Löwdin's projections of the states", "program": "our DFT code", "known_error": "In our tests on 61 crystals, our DFT code and VASP agreed within 0.05 eV on a centre and 1 point on a share nine times in ten, but another choice of orbitals often changes a share by 10 to 60% of itself, and typically moves a centre by 0.1 eV, or by 0.3 for an early metal's d and 0.7 for a metal's p."}, "notes": ["Our DFT code projects the states on free atoms' orbitals, made orthogonal by Löwdin's method, and our own script averages over energy, so counts and shares are approximate.", "A shell's centre is the mean energy of the middle 80% of its filled states, over all its element's atoms, and its marks are the means around their 10% and 90% points. Its count includes its share of the bonds, so a formally empty shell has one too.", "Energies are from the Fermi level, and states are counted down to −12 eV, or −17 for La 5d, Sn 5s, Sn 5p, Sb 5s and Sb 5p. A shell may have gaps between its marks, so its centre is a mean and needn't be a level. Weight in a distant band can pull a mark far out, and the centre too.", "Densities of states are of both spins, and are converged to about 5%, except beside narrow peaks and in dips. Those at the Fermi level are averaged over about 0.1 eV, so beside a steep edge they take in its tail.", "The rest of the states lies in shells that aren't named, such as most elements' outer s, or in no orbital, as between the atoms. Most metals' empty p shells aren't projected on, so their neighbours' counts and shares take in part of that weight.", "The d shell of La is wide enough to take in part of the neighbours' states, so its weight in the filled states and at the Fermi level can be too high.", "The f shell of La is empty in the free atom, so its count is mixed in from other states, and its weight in the filled states and at the Fermi level depends much on the projection.", "These states are calculated without spin–orbit coupling, which would split Sb 5p and Sn 5p."], "values": {"filled_shells": {"La 5d": {"electrons_per_atom": 2.3, "centre_eV": -2.65, "lower_mark_eV": null, "upper_mark_eV": -0.4}, "La 4f": {"electrons_per_atom": 0.2, "centre_eV": -1.7, "lower_mark_eV": -4.7, "upper_mark_eV": -0.2}, "Ni 3d": {"electrons_per_atom": 9.0, "centre_eV": -1.86, "lower_mark_eV": -3.3, "upper_mark_eV": -0.8}, "Sn 5s": {"electrons_per_atom": 1.4, "centre_eV": -7.69, "lower_mark_eV": -10.4, "upper_mark_eV": -2.8}, "Sn 5p": {"electrons_per_atom": 2.8, "centre_eV": -3.39, "lower_mark_eV": null, "upper_mark_eV": -0.8}, "Sb 5s": {"electrons_per_atom": 1.5, "centre_eV": -10.11, "lower_mark_eV": -11.2, "upper_mark_eV": -6.1}, "Sb 5p": {"electrons_per_atom": 3.6, "centre_eV": -3.7, "lower_mark_eV": -5.7, "upper_mark_eV": -1.2}}, "states_at_the_fermi_level_per_eV_per_atom": 0.53, "mean_states_per_eV_per_atom_in_ranges_from_the_fermi_level": {"−1.5 to 0 eV": 0.99, "−0.3 to 0 eV": 0.56, "0 to 0.3 eV": 0.48, "0 to 1.5 eV": 0.35}, "shares_at_the_fermi_level_percent": {"Ni 3d": 44, "La 5d": 19, "Sb 5p": 18, "Sn 5p": 5, "La 4f": 4, "Sb 5s": 2, "Sn 5s": 2, "the rest": 6}, "states_at_the_fermi_level_per_eV_per_atom_of_its_element": {"La 5d": 0.5, "La 4f": 0.1, "Ni 3d": 0.58, "Sn 5s": 0.099, "Sn 5p": 0.27, "Sb 5s": 0.038, "Sb 5p": 0.32}}, "structure": {"cell": {"a": 4.451, "c": 10.166}, "sites": [["La", "2g", 0, 0.5, 0.2388], ["Ni", "1a", 0, 0, 0], ["Ni", "1b", 0.5, 0.5, 0], ["Ni", "2g", 0, 0.5, 0.6252], ["Sn", "1c", 0.5, 0.5, 0.5], ["Sb", "1d", 0, 0, 0.5], ["Sb", "2g", 0, 0.5, 0.8742]], "relaxed_in": "r²SCAN", "starting_structure": "a calculated one from the Alexandria database"}, "ground_state": {"method": "r²SCAN", "program": "our DFT code", "energy_above_hull_meV_per_atom": 6, "magnetic_order": "none"}, "notes_on_the_results": {"notes": ["Part of La 5d lies far down, among the s bands, which pull its lower mark down to −7.9 eV, so that isn't given as a value.", "Part of Sn 5p lies far down, among the s bands, which pull its lower mark down to −7.7 eV, so that isn't given as a value.", "Within 1.5 eV of the Fermi level the density of states, per eV and atom and averaged over about 0.1 eV, is highest (2.32) at the lower end of that range. Within 1.5 eV of the Fermi level it is lowest (0.23) at +0.70 eV."]}, "run_times": {"this_property": ["Our DFT code, r²SCAN single point with density of states (10 atoms, 256 k-points, 1,575-point k-mesh for the density of states): 35 s on 16 vCPUs (AMD EPYC)."]}}